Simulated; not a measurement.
{"formula": "YAgOTe", "space_group": "P4/nmm", "property": "band gap under pressure", "method": {"name": "r²SCAN, from cells of slightly less and more volume with the shape and atoms relaxed, at 0 K", "program": "dft", "known_error": "In our tests of r²SCAN on nine mostly stiff crystals without moments, the gap's dE/d ln V was on average 1.0 eV from the measured one and its dE/dP 7 meV per GPa, though a soft crystal's error per GPa can be many times that."}, "notes": ["The slopes leave out spin–orbit coupling, which can change them.", "The remaining notes are on the crystal's structure and ground state.", "r²SCAN puts Cu's and Ag's filled d levels too high, so such a compound's gap is typically 0.6 to 1.1 eV too narrow, and can close.", "With spin–orbit coupling a gap in r²SCAN is usually too narrow, so it needn't be nearer the real one than the gap without."], "values": {"gap_slope_with_pressure_meV_per_GPa": 62.2, "gap_slope_with_log_volume_eV": -4.73, "least_direct_gap_slope_with_log_volume_eV": -4.3, "hydrostatic_bulk_modulus_GPa": 76.0}, "structure": {"origin_choice": 2, "cell": {"a": 4.04, "c": 10.012}, "sites": [["Ag", "2a", 0.75, 0.25, 0], ["Y", "2c", 0.25, 0.25, 0.3954], ["O", "2b", 0.75, 0.25, 0.5], ["Te", "2c", 0.25, 0.25, 0.7903]], "relaxed_in": "r²SCAN", "starting_structure": "a calculated one from the Alexandria database"}, "ground_state": {"method": "r²SCAN", "program": "dft", "energy_above_hull_meV_per_atom": 36, "band_gap_eV": 1.78, "band_gap_with_spin_orbit_eV": 1.62, "magnetic_order": "none"}, "notes_on_the_results": {"notes": ["With 2% less and more volume (steps of 0.02 in ln V), and the shape and atoms relaxed, the pressure changes by +1.59 and −1.45 GPa, which is a bulk modulus of 76.0 GPa. Each 1% of volume changes a by 0.27% and c by 0.46%.", "The r²SCAN gap changes by +94 meV when squeezed and by −95 meV when stretched, so dE/d ln V is −4.73 eV and dE/dP is 62.2 meV per GPa.", "The least direct gap changes by +85 meV when squeezed and by −87 meV when stretched, so its dE/d ln V is −4.30 eV and its dE/dP is 56.6 meV per GPa."]}, "run_times": {"this_property": ["r²SCAN relaxation in a fixed cell, 5 runs (8 atoms, 256 k-points): from 8 s (1 step) to 18 s (3 steps) on 4 vCPUs (AMD EPYC), summing to 64 s.", "r²SCAN single point with band energies, 3 runs (8 atoms, 64 k-points, bands at 32 k-points): 8 to 9 s each on 4 vCPUs (AMD EPYC), summing to 25 s.", "Together these used 5.9 vCPU-minutes."]}}